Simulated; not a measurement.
{"material": "amorphous B₀.₆Al₀.₄O₁.₅ on InP", "family": "amorphous insulators on silicon, germanium and other cubic channels", "design": {"channel": "InP", "host": "B", "guest": "Al", "share": 0.4, "nitrogen": 0}, "what": "one periodic stack of amorphous B₀.₆Al₀.₄O₁.₅ and InP(001), with two interfaces", "formula": "Al28In48B42O117P40", "method": "A stack is periodic, with two abrupt interfaces on InP(001), and has no native oxide, interlayer, hydrogen or fixed charge. Both of the channel's faces end in In. The insulator has just enough extra anions to take the electrons of the faces' cut bonds. The insulator was melted and quenched between the faces by the learned potential PET-MAD, with every mass set to 25 u, under restraints that keep the channel whole, its back bonds free of anions, the anions apart and the film unpolarised. Then r²SCAN relaxed it for up to about eight steps at one k-point, with the channel's inner planes held, and lined up the two sides by the potentials at their atoms. The insulator's edges are medians over 6 cells of the glass alone, which PET-MAD quenched and r²SCAN relaxed. They are from PBE0 with 1/ε∞ of exact exchange, in one snapshot of PET-MAD's zero-point and 300 K vibrations. The channel's edges are HSE06's at r²SCAN's lattice, with the valence edge raised as spin–orbit coupling raises r²SCAN's. The code is our DFT code, but for the channel's lattice and spin–orbit shift and the glass's ε∞, which are VASP's.", "check_against_measurements": {"summary": "This method failed its check, against internal photoemission from one group on 12 channels and photoemission from seven groups on silicon. Between channels, a change in the insulator's conduction edge over the channel's valence edge was 0.68 eV off (root mean square), where 0.5 was allowed and predicting no change gives 0.70. A change of insulator was 0.69 eV off for electrons, against 0.64, and 0.87 for holes, against 0.92. Without silica, both were about twice as far off as predicting no change. Against internal photoemission, the conduction edges of insulators other than silica lay 0.5 eV too low on silicon, on average, and 0.5 eV too high on germanium. Barriers for holes were 0.7 eV too high on average, and Al₂O₃'s and HfO₂'s on silicon 0.9 to 2.3 eV too high. Nine of the alloy channels weren't compared, SiGe among them. The channel's gap, which the barrier for electrons subtracts, is unchecked, as are the density, the permittivity and the bonds.", "properties": {}}, "caveats": ["The potential feels no long-range field, and it sets where the ions near the interface end up, and so the interface's dipole. Melting eight pairs again in r²SCAN moved their mean barriers by up to 0.7 eV, and the standard errors leave that out.", "A stack has a gap if r²SCAN gives it over 0.3 eV at its one k-point. The others are averaged in, and the mean is unsound if they are the majority.", "By our own rule, a cell is partly crystallised if its cations' strongest Bragg peak is over half a perfect crystal's. Glassy ones have 0.15 to 0.4 of it, and some lie between.", "The hybrid's gaps of these glasses can miss those of real films by about 2 eV either way. Silica's is 9.9 eV against a measured 8.9 (Afanas'ev and Stesmans, 2000)."], "this_stack": {"electron_barrier_ev": 4.228, "hole_barrier_ev": 3.262, "r2scan_gap_at_one_k_point_ev": 1.818}, "mean_of_all_stacks": {"electron_barrier_ev": 4.409, "hole_barrier_ev": 3.082, "percent_with_a_gap": 100.0}, "partly_crystallised": false, "strongest_bragg_peak_of_the_cations": 0.191, "mean_atom_of_the_channel_faces": {"bonds_to_insulator_anions": 2.562, "bonds_to_insulator_cations": 0.188, "bonds_along_the_face": 0.0, "share_with_under_four_bonds": 0.0}, "largest_force_left_ev_angstrom": 0.066, "quench_ps": 13.8, "structure_from_learned_potential": {"lattice_angstrom": [[11.81, 0.0, 0.0], [0.0, 11.81, 0.0], [0.0, 0.0, 34.18]], "sites_fractional": [["In", 0.0244, 0.0163, 0.444], ["In", 0.2628, 0.2396, 0.4222], ["In", 0.0625, 0.5229, 0.4394], ["In", 0.2398, 0.7637, 0.4372], ["In", 0.5146, 0.9851, 0.428], ["In", 0.7272, 0.2487, 0.4317], ["In", 0.5237, 0.5616, 0.4338], ["In", 0.7607, 0.7306, 0.4162], ["P", 0.1249, 0.3714, 0.3887], ["P", 0.3966, 0.1203, 0.3838], ["P", 0.1187, 0.8858, 0.3911], ["P", 0.3667, 0.6395, 0.3893], ["P", 0.6158, 0.3934, 0.3911], ["P", 0.8745, 0.1252, 0.3952], ["P", 0.6328, 0.8693, 0.382], ["P", 0.8992, 0.6038, 0.3864], ["In", 0.9951, 0.248, 0.3471], ["In", 0.2519, 0.0012, 0.3462], ["In", 0.0024, 0.7525, 0.3461], ["In", 0.2522, 0.5001, 0.3462], ["In", 0.5072, 0.2614, 0.3444], ["In", 0.7584, 0.0082, 0.3454], ["In", 0.4951, 0.7478, 0.3433], ["In", 0.7522, 0.4983, 0.3455], ["P", 0.125, 0.125, 0.3023], ["P", 0.375, 0.375, 0.3023], ["P", 0.125, 0.625, 0.3023], ["P", 0.375, 0.875, 0.3023], ["P", 0.625, 0.125, 0.3023], ["P", 0.875, 0.375, 0.3023], ["P", 0.625, 0.625, 0.3023], ["P", 0.875, 0.875, 0.3023], ["In", 0.0, 0.0, 0.2591], ["In", 0.25, 0.25, 0.2591], ["In", 0.0, 0.5, 0.2591], ["In", 0.25, 0.75, 0.2591], ["In", 0.5, 0.0, 0.2591], ["In", 0.75, 0.25, 0.2591], ["In", 0.5, 0.5, 0.2591], ["In", 0.75, 0.75, 0.2591], ["P", 0.125, 0.375, 0.216], ["P", 0.375, 0.125, 0.216], ["P", 0.125, 0.875, 0.216], ["P", 0.375, 0.625, 0.216], ["P", 0.625, 0.375, 0.216], ["P", 0.875, 0.125, 0.216], ["P", 0.625, 0.875, 0.216], ["P", 0.875, 0.625, 0.216], ["In", 0.0, 0.25, 0.1728], ["In", 0.25, 0.0, 0.1728], ["In", 0.0, 0.75, 0.1728], ["In", 0.25, 0.5, 0.1728], ["In", 0.5, 0.25, 0.1728], ["In", 0.75, 0.0, 0.1728], ["In", 0.5, 0.75, 0.1728], ["In", 0.75, 0.5, 0.1728], ["P", 0.125, 0.125, 0.1296], ["P", 0.375, 0.375, 0.1296], ["P", 0.125, 0.625, 0.1296], ["P", 0.375, 0.875, 0.1296], ["P", 0.625, 0.125, 0.1296], ["P", 0.875, 0.375, 0.1296], ["P", 0.625, 0.625, 0.1296], ["P", 0.875, 0.875, 0.1296], ["In", 0.0099, 0.9934, 0.086], ["In", 0.2605, 0.2379, 0.0865], ["In", 0.0043, 0.4936, 0.0877], ["In", 0.2565, 0.7493, 0.0874], ["In", 0.5088, 0.9913, 0.0855], ["In", 0.7528, 0.2513, 0.0857], ["In", 0.5025, 0.4978, 0.0859], ["In", 0.7504, 0.7515, 0.0868], ["P", 0.1416, 0.3746, 0.0463], ["P", 0.3785, 0.1058, 0.0413], ["P", 0.1513, 0.8829, 0.043], ["P", 0.3893, 0.6337, 0.043], ["P", 0.6287, 0.3794, 0.0405], ["P", 0.894, 0.1331, 0.0455], ["P", 0.6375, 0.8707, 0.0384], ["P", 0.8746, 0.6203, 0.0469], ["In", 0.0239, 0.2592, 0.0001], ["In", 0.3088, 0.9613, 0.9851], ["In", 0.0314, 0.7293, 0.016], ["In", 0.2503, 0.5147, 0.0053], ["In", 0.5144, 0.2271, 0.0046], ["In", 0.758, 0.0234, 0.0043], ["In", 0.5223, 0.7323, 0.9915], ["In", 0.7594, 0.5075, 0.9966], ["B", 0.7437, 0.1674, 0.5441], ["O", 0.0748, 0.4, 0.9393], ["O", 0.2177, 0.4375, 0.892], ["O", 0.1105, 0.8009, 0.6277], ["B", 0.5463, 0.0314, 0.5999], ["B", 0.0854, 0.9969, 0.79], ["Al", 0.857, 0.9876, 0.8226], ["O", 0.1768, 0.9304, 0.7915], ["O", 0.7754, 0.1384, 0.5804], ["O", 0.6601, 0.7955, 0.8149], ["O", 0.3853, 0.8106, 0.809], ["O", 0.1954, 0.524, 0.6152], ["Al", 0.3297, 0.4421, 0.8566], ["O", 0.1694, 0.8798, 0.5664], ["O", 0.7098, 0.1414, 0.8959], ["B", 0.8957, 0.8959, 0.5854], ["O", 0.006, 0.7991, 0.9619], ["B", 0.3212, 0.4463, 0.4673], ["B", 0.1175, 0.7346, 0.6605], ["B", 0.1639, 0.5951, 0.7574], ["B", 0.9067, 0.1112, 0.9299], ["O", 0.4561, 0.7054, 0.6657], ["O", 0.3479, 0.0987, 0.8261], ["Al", 0.3505, 0.6369, 0.6396], ["O", 0.9442, 0.8006, 0.5697], ["Al", 0.1198, 0.7813, 0.925], ["B", 0.5294, 0.7851, 0.6536], ["O", 0.3093, 0.3724, 0.7485], ["O", 0.7161, 0.0777, 0.5186], ["O", 0.4331, 0.7958, 0.8774], ["O", 0.8266, 0.7933, 0.4698], ["B", 0.1449, 0.7947, 0.5899], ["B", 0.6738, 0.6386, 0.6219], ["B", 0.778, 0.8174, 0.8832], ["O", 0.0556, 0.6394, 0.9062], ["O", 0.6214, 0.1161, 0.4569], ["O", 0.4954, 0.5012, 0.7126], ["B", 0.3995, 0.5381, 0.9347], ["O", 0.1633, 0.68, 0.5741], ["B", 0.6417, 0.7126, 0.8397], ["O", 0.2729, 0.598, 0.7269], ["O", 0.4483, 0.1035, 0.6916], ["Al", 0.685, 0.7932, 0.4919], ["Al", 0.9071, 0.1277, 0.6005], ["O", 0.3287, 0.2642, 0.6344], ["O", 0.4918, 0.2545, 0.7899], ["O", 0.3819, 0.4944, 0.6516], ["O", 0.5907, 0.9165, 0.7439], ["Al", 0.3599, 0.7814, 0.9225], ["O", 0.05, 0.2371, 0.7025], ["O", 0.2056, 0.0822, 0.4526], ["O", 0.5085, 0.6356, 0.7632], ["B", 0.6574, 0.0446, 0.4866], ["O", 0.6033, 0.1804, 0.8399], ["O", 0.917, 0.6361, 0.5213], ["O", 0.0423, 0.8899, 0.8986], ["B", 0.2588, 0.1069, 0.5271], ["O", 0.9895, 0.1454, 0.4853], ["O", 0.1377, 0.5884, 0.8449], ["B", 0.5622, 0.5766, 0.7353], ["O", 0.8844, 0.376, 0.9856], ["O", 0.8741, 0.6069, 0.7116], ["B", 0.1469, 0.6389, 0.8792], ["Al", 0.9636, 0.7548, 0.4876], ["O", 0.8724, 0.015, 0.9514], ["O", 0.3019, 0.9307, 0.8595], ["O", 0.8004, 0.958, 0.7796], ["O", 0.3273, 0.0393, 0.5062], ["O", 0.2374, 0.8398, 0.9484], ["O", 0.9411, 0.1522, 0.6498], ["O", 0.6262, 0.9319, 0.4802], ["B", 0.3763, 0.8484, 0.8487], ["B", 0.7715, 0.6466, 0.7277], ["O", 0.0251, 0.7092, 0.6809], ["Al", 0.255, 0.3899, 0.636], ["B", 0.0179, 0.2248, 0.664], ["O", 0.8155, 0.9053, 0.8638], ["O", 0.3139, 0.1033, 0.9496], ["O", 0.9613, 0.1019, 0.8964], ["B", 0.2253, 0.1734, 0.9509], ["O", 0.2889, 0.2049, 0.5448], ["B", 0.2798, 0.0426, 0.8506], ["O", 0.7328, 0.3359, 0.9422], ["Al", 0.5051, 0.9639, 0.7091], ["O", 0.648, 0.1332, 0.9773], ["O", 0.1875, 0.0893, 0.8683], ["O", 0.2254, 0.5045, 0.4627], ["O", 0.3516, 0.3393, 0.4603], ["O", 0.5711, 0.9429, 0.5813], ["O", 0.002, 0.2223, 0.5777], ["O", 0.6308, 0.6858, 0.458], ["O", 0.2275, 0.713, 0.8928], ["B", 0.3543, 0.0906, 0.7171], ["O", 0.7715, 0.6505, 0.6019], ["O", 0.1015, 0.592, 0.9831], ["B", 0.8973, 0.5214, 0.5087], ["Al", 0.2991, 0.8837, 0.7693], ["B", 0.9853, 0.6372, 0.7115], ["O", 0.8915, 0.2245, 0.7767], ["O", 0.404, 0.6488, 0.9448], ["Al", 0.3961, 0.339, 0.9198], ["Al", 0.3807, 0.24, 0.8235], ["O", 0.2828, 0.8017, 0.7269], ["O", 0.0618, 0.5955, 0.7369], ["B", 0.7018, 0.151, 0.8569], ["O", 0.1809, 0.497, 0.7837], ["Al", 0.4498, 0.6628, 0.8088], ["O", 0.0084, 0.9936, 0.8246], ["O", 0.5631, 0.633, 0.8406], ["Al", 0.8927, 0.6576, 0.5738], ["B", 0.2148, 0.5913, 0.8132], ["O", 0.0013, 0.5728, 0.5949], ["B", 0.766, 0.3683, 0.5109], ["O", 0.1265, 0.1522, 0.9692], ["B", 0.3519, 0.6167, 0.4984], ["O", 0.3349, 0.5718, 0.8265], ["Al", 0.4555, 0.2125, 0.6514], ["O", 0.1388, 0.0818, 0.5281], ["Al", 0.0203, 0.2063, 0.7544], ["O", 0.0211, 0.895, 0.4965], ["B", 0.8343, 0.3108, 0.9574], ["B", 0.2253, 0.3802, 0.7799], ["O", 0.3488, 0.7176, 0.4819], ["O", 0.739, 0.2786, 0.5341], ["O", 0.5076, 0.2695, 0.9434], ["B", 0.2847, 0.6561, 0.566], ["Al", 0.2016, 0.2884, 0.7179], ["O", 0.0787, 0.2978, 0.6376], ["O", 0.9583, 0.4708, 0.4816], ["O", 0.1702, 0.3349, 0.5795], ["Al", 0.6448, 0.2156, 0.9337], ["B", 0.0748, 0.284, 0.5978], ["O", 0.6913, 0.2288, 0.7798], ["Al", 0.0628, 0.0184, 0.8727], ["B", 0.2927, 0.0157, 0.4676], ["Al", 0.7008, 0.8559, 0.7687], ["O", 0.0728, 0.6956, 0.4584], ["B", 0.0746, 0.1749, 0.5077], ["O", 0.3635, 0.4547, 0.9614], ["B", 0.7945, 0.1965, 0.7928], ["B", 0.1122, 0.5791, 0.5965], ["O", 0.6256, 0.5471, 0.6363], ["O", 0.6749, 0.5772, 0.7241], ["O", 0.7695, 0.747, 0.7442], ["O", 0.4276, 0.4891, 0.9], ["Al", 0.3416, 0.4703, 0.7108], ["O", 0.7448, 0.3711, 0.4724], ["O", 0.4031, 0.3078, 0.8693], ["O", 0.6879, 0.7731, 0.5406], ["O", 0.1939, 0.679, 0.7855], ["O", 0.8655, 0.569, 0.9431], ["O", 0.221, 0.4035, 0.686], ["O", 0.7971, 0.1343, 0.8314], ["O", 0.7208, 0.7145, 0.8754], ["O", 0.2749, 0.3492, 0.8166], ["O", 0.4122, 0.5207, 0.4825], ["B", 0.5929, 0.2207, 0.8013], ["O", 0.0591, 0.0685, 0.7618], ["Al", 0.929, 0.8892, 0.9325], ["O", 0.3482, 0.9332, 0.4479], ["O", 0.2306, 0.6991, 0.6695], ["O", 0.9614, 0.9949, 0.5784], ["Al", 0.5362, 0.4608, 0.6629], ["B", 0.2688, 0.7045, 0.7103], ["O", 0.4448, 0.8609, 0.9607], ["Al", 0.7579, 0.661, 0.9277], ["O", 0.1243, 0.278, 0.5144], ["O", 0.6589, 0.6358, 0.9649], ["O", 0.6162, 0.7499, 0.6253], ["O", 0.5273, 0.8937, 0.6643], ["Al", 0.0152, 0.5405, 0.9431], ["B", 0.198, 0.278, 0.5458], ["O", 0.3061, 0.5926, 0.5346], ["O", 0.2462, 0.2831, 0.9327], ["O", 0.3723, 0.9912, 0.7389], ["B", 0.1725, 0.374, 0.9199], ["Al", 0.0628, 0.9509, 0.5417], ["O", 0.3563, 0.6929, 0.5928], ["O", 0.2657, 0.1569, 0.7171], ["O", 0.806, 0.8066, 0.9234], ["O", 0.8131, 0.4651, 0.5286], ["O", 0.5171, 0.122, 0.6153], ["O", 0.5467, 0.3189, 0.6625], ["O", 0.8944, 0.2127, 0.9498], ["Al", 0.6762, 0.8356, 0.5854], ["O", 0.1326, 0.3029, 0.7654], ["O", 0.7972, 0.9029, 0.6035]]}, "structure_after_r2scan": {"lattice_angstrom": [[11.81, 0.0, 0.0], [0.0, 11.81, 0.0], [0.0, 0.0, 34.18]], "sites_fractional": [["In", 0.009, 0.9968, 0.4429], ["In", 0.2522, 0.2277, 0.4216], ["In", 0.0513, 0.504, 0.4412], ["In", 0.2257, 0.7514, 0.4373], ["In", 0.5032, 0.9741, 0.4288], ["In", 0.7195, 0.2359, 0.4346], ["In", 0.515, 0.5418, 0.434], ["In", 0.7494, 0.7212, 0.4166], ["P", 0.1197, 0.3651, 0.3882], ["P", 0.3908, 0.1123, 0.384], ["P", 0.1121, 0.8756, 0.3905], ["P", 0.3618, 0.6317, 0.3902], ["P", 0.6166, 0.3845, 0.3919], ["P", 0.8692, 0.1195, 0.3958], ["P", 0.6266, 0.8644, 0.3826], ["P", 0.8923, 0.5987, 0.3866], ["In", 0.989, 0.2424, 0.3469], ["In", 0.246, 0.9949, 0.3463], ["In", 0.9947, 0.7454, 0.3458], ["In", 0.2482, 0.4956, 0.3463], ["In", 0.5025, 0.2561, 0.3453], ["In", 0.7533, 0.0034, 0.3457], ["In", 0.4898, 0.7423, 0.3438], ["In", 0.7483, 0.4947, 0.3453], ["P", 0.125, 0.125, 0.3023], ["P", 0.375, 0.375, 0.3023], ["P", 0.125, 0.625, 0.3023], ["P", 0.375, 0.875, 0.3023], ["P", 0.625, 0.125, 0.3023], ["P", 0.875, 0.375, 0.3023], ["P", 0.625, 0.625, 0.3023], ["P", 0.875, 0.875, 0.3023], ["In", 0.0, 0.0, 0.2591], ["In", 0.25, 0.25, 0.2591], ["In", 0.0, 0.5, 0.2591], ["In", 0.25, 0.75, 0.2591], ["In", 0.5, 0.0, 0.2591], ["In", 0.75, 0.25, 0.2591], ["In", 0.5, 0.5, 0.2591], ["In", 0.75, 0.75, 0.2591], ["P", 0.125, 0.375, 0.216], ["P", 0.375, 0.125, 0.216], ["P", 0.125, 0.875, 0.216], ["P", 0.375, 0.625, 0.216], ["P", 0.625, 0.375, 0.216], ["P", 0.875, 0.125, 0.216], ["P", 0.625, 0.875, 0.216], ["P", 0.875, 0.625, 0.216], ["In", 0.0, 0.25, 0.1728], ["In", 0.25, 0.0, 0.1728], ["In", 0.0, 0.75, 0.1728], ["In", 0.25, 0.5, 0.1728], ["In", 0.5, 0.25, 0.1728], ["In", 0.75, 0.0, 0.1728], ["In", 0.5, 0.75, 0.1728], ["In", 0.75, 0.5, 0.1728], ["P", 0.125, 0.125, 0.1296], ["P", 0.375, 0.375, 0.1296], ["P", 0.125, 0.625, 0.1296], ["P", 0.375, 0.875, 0.1296], ["P", 0.625, 0.125, 0.1296], ["P", 0.875, 0.375, 0.1296], ["P", 0.625, 0.625, 0.1296], ["P", 0.875, 0.875, 0.1296], ["In", 0.0054, 0.9973, 0.0859], ["In", 0.2562, 0.2412, 0.0864], ["In", 0.0003, 0.4969, 0.0874], ["In", 0.252, 0.7533, 0.0875], ["In", 0.505, 0.9944, 0.0851], ["In", 0.7494, 0.2537, 0.0857], ["In", 0.4978, 0.5015, 0.0865], ["In", 0.7468, 0.7544, 0.0868], ["P", 0.133, 0.3742, 0.0456], ["P", 0.3691, 0.1055, 0.0413], ["P", 0.1459, 0.8859, 0.0424], ["P", 0.3822, 0.6356, 0.0432], ["P", 0.6201, 0.3807, 0.0414], ["P", 0.888, 0.1352, 0.0448], ["P", 0.6312, 0.8722, 0.0378], ["P", 0.8673, 0.6208, 0.0466], ["In", 0.0094, 0.2653, 0.9985], ["In", 0.2939, 0.9632, 0.9846], ["In", 0.0218, 0.7343, 0.0161], ["In", 0.2395, 0.5187, 0.0063], ["In", 0.503, 0.231, 0.0057], ["In", 0.7475, 0.0284, 0.0044], ["In", 0.509, 0.7364, 0.9917], ["In", 0.745, 0.5088, 0.9974], ["B", 0.7293, 0.1432, 0.5493], ["O", 0.0535, 0.4, 0.9427], ["O", 0.1902, 0.4405, 0.8942], ["O", 0.0819, 0.7665, 0.624], ["B", 0.524, 0.008, 0.6015], ["B", 0.0552, 0.9883, 0.7893], ["Al", 0.8279, 0.9848, 0.8221], ["O", 0.1445, 0.9187, 0.7904], ["O", 0.7538, 0.1028, 0.5851], ["O", 0.6373, 0.7875, 0.8144], ["O", 0.3582, 0.7998, 0.8082], ["O", 0.1685, 0.4975, 0.6145], ["Al", 0.3012, 0.4391, 0.8588], ["O", 0.1481, 0.8508, 0.5646], ["O", 0.6924, 0.1397, 0.8965], ["B", 0.8775, 0.864, 0.5842], ["O", 0.9906, 0.8048, 0.9623], ["B", 0.3067, 0.4298, 0.4682], ["B", 0.0889, 0.7066, 0.6579], ["B", 0.1356, 0.5877, 0.7587], ["B", 0.886, 0.1132, 0.9283], ["O", 0.434, 0.6874, 0.6671], ["O", 0.3295, 0.0986, 0.8248], ["Al", 0.3283, 0.6194, 0.6414], ["O", 0.9187, 0.7693, 0.566], ["Al", 0.1022, 0.7856, 0.9248], ["B", 0.5093, 0.7644, 0.6543], ["O", 0.2799, 0.3629, 0.7511], ["O", 0.6976, 0.0642, 0.5208], ["O", 0.4117, 0.7982, 0.8765], ["O", 0.8119, 0.7797, 0.471], ["B", 0.1219, 0.7634, 0.5868], ["B", 0.6503, 0.6122, 0.6221], ["B", 0.7557, 0.8159, 0.8834], ["O", 0.0358, 0.6425, 0.9073], ["O", 0.6146, 0.0985, 0.457], ["O", 0.4687, 0.4834, 0.7141], ["B", 0.3805, 0.5387, 0.9346], ["O", 0.1427, 0.6494, 0.5707], ["B", 0.6175, 0.7087, 0.8405], ["O", 0.2425, 0.5836, 0.7272], ["O", 0.4167, 0.0814, 0.6905], ["Al", 0.6698, 0.7771, 0.4926], ["Al", 0.889, 0.0931, 0.6032], ["O", 0.3001, 0.2451, 0.6322], ["O", 0.4684, 0.2709, 0.7948], ["O", 0.3553, 0.4769, 0.6535], ["O", 0.5652, 0.9061, 0.7438], ["Al", 0.3427, 0.7818, 0.9222], ["O", 0.0286, 0.2243, 0.7028], ["O", 0.1902, 0.0712, 0.4522], ["O", 0.4794, 0.6208, 0.764], ["B", 0.6443, 0.0287, 0.4881], ["O", 0.596, 0.228, 0.8456], ["O", 0.8973, 0.6106, 0.5178], ["O", 0.0225, 0.8917, 0.8979], ["B", 0.2332, 0.0982, 0.5243], ["O", 0.9568, 0.1121, 0.4867], ["O", 0.1119, 0.5881, 0.8456], ["B", 0.5342, 0.5611, 0.7365], ["O", 0.8632, 0.3727, 0.9867], ["O", 0.8454, 0.5917, 0.7132], ["B", 0.1247, 0.6404, 0.8796], ["Al", 0.9488, 0.7352, 0.4877], ["O", 0.8534, 0.0169, 0.9502], ["O", 0.2777, 0.9284, 0.856], ["O", 0.7764, 0.9495, 0.7789], ["O", 0.3056, 0.0262, 0.5067], ["O", 0.2213, 0.8437, 0.947], ["O", 0.9296, 0.1235, 0.6514], ["O", 0.6109, 0.9165, 0.4821], ["B", 0.3523, 0.8448, 0.8472], ["B", 0.7429, 0.634, 0.7283], ["O", 0.9959, 0.681, 0.6781], ["Al", 0.224, 0.3679, 0.6374], ["B", 0.001, 0.2034, 0.6643], ["O", 0.7883, 0.9049, 0.8637], ["O", 0.2953, 0.1048, 0.949], ["O", 0.939, 0.1033, 0.8944], ["B", 0.2057, 0.1733, 0.9512], ["O", 0.2575, 0.2045, 0.5361], ["B", 0.2577, 0.041, 0.848], ["O", 0.7134, 0.3385, 0.942], ["Al", 0.477, 0.9451, 0.7087], ["O", 0.6351, 0.1369, 0.978], ["O", 0.1641, 0.0877, 0.8647], ["O", 0.2002, 0.4658, 0.4725], ["O", 0.351, 0.333, 0.4547], ["O", 0.5561, 0.9208, 0.5837], ["O", 0.9769, 0.1907, 0.5787], ["O", 0.6172, 0.6726, 0.4574], ["O", 0.2069, 0.7141, 0.8918], ["B", 0.3259, 0.0706, 0.7176], ["O", 0.7461, 0.6207, 0.6007], ["O", 0.0903, 0.5956, 0.983], ["B", 0.8727, 0.4987, 0.5047], ["Al", 0.2635, 0.8626, 0.7687], ["B", 0.9564, 0.6222, 0.7116], ["O", 0.8628, 0.2195, 0.7753], ["O", 0.3845, 0.6493, 0.9444], ["Al", 0.3766, 0.3384, 0.9217], ["Al", 0.3537, 0.2413, 0.8254], ["O", 0.2425, 0.7875, 0.7249], ["O", 0.0323, 0.5933, 0.7394], ["B", 0.6844, 0.1654, 0.8585], ["O", 0.1508, 0.4909, 0.7853], ["Al", 0.4253, 0.654, 0.8096], ["O", 0.9798, 0.9902, 0.8238], ["O", 0.5382, 0.6291, 0.8419], ["Al", 0.8654, 0.6262, 0.5706], ["B", 0.1892, 0.5867, 0.8142], ["O", 0.9774, 0.5446, 0.5912], ["B", 0.7466, 0.3423, 0.5168], ["O", 0.1059, 0.1501, 0.9683], ["B", 0.3306, 0.6012, 0.5002], ["O", 0.3083, 0.5655, 0.8272], ["Al", 0.4246, 0.1913, 0.6507], ["O", 0.1157, 0.0656, 0.5279], ["Al", 0.9921, 0.1976, 0.7543], ["O", 0.0096, 0.8745, 0.495], ["B", 0.8143, 0.311, 0.9573], ["B", 0.1947, 0.3735, 0.782], ["O", 0.3104, 0.704, 0.4867], ["O", 0.741, 0.2569, 0.5435], ["O", 0.4899, 0.2694, 0.9441], ["B", 0.2663, 0.632, 0.5669], ["Al", 0.1773, 0.2736, 0.7211], ["O", 0.0593, 0.2754, 0.6367], ["O", 0.9168, 0.4515, 0.473], ["O", 0.1346, 0.3158, 0.576], ["Al", 0.627, 0.2169, 0.934], ["B", 0.0487, 0.259, 0.5967], ["O", 0.6644, 0.2396, 0.7809], ["Al", 0.0391, 0.0186, 0.8709], ["B", 0.2769, 0.0038, 0.4676], ["Al", 0.6768, 0.8476, 0.7682], ["O", 0.0586, 0.6766, 0.4581], ["B", 0.0402, 0.1516, 0.5079], ["O", 0.3492, 0.4553, 0.9621], ["B", 0.7659, 0.1985, 0.7925], ["B", 0.088, 0.5502, 0.5939], ["O", 0.5997, 0.5226, 0.6373], ["O", 0.6468, 0.5634, 0.7253], ["O", 0.7402, 0.737, 0.7428], ["O", 0.403, 0.4881, 0.8997], ["Al", 0.3143, 0.4556, 0.712], ["O", 0.7022, 0.3396, 0.4808], ["O", 0.3719, 0.3043, 0.8717], ["O", 0.6696, 0.7524, 0.5413], ["O", 0.1709, 0.6733, 0.7856], ["O", 0.8488, 0.5691, 0.944], ["O", 0.1971, 0.3835, 0.6874], ["O", 0.7666, 0.1318, 0.8299], ["O", 0.696, 0.7139, 0.8764], ["O", 0.2433, 0.3454, 0.8191], ["O", 0.3912, 0.5139, 0.4797], ["B", 0.5727, 0.2471, 0.8058], ["O", 0.0306, 0.0598, 0.7607], ["Al", 0.9107, 0.8906, 0.9324], ["O", 0.3355, 0.923, 0.448], ["O", 0.2025, 0.6775, 0.6686], ["O", 0.9434, 0.9638, 0.5779], ["Al", 0.5081, 0.4396, 0.6645], ["B", 0.2345, 0.688, 0.7095], ["O", 0.429, 0.8612, 0.96], ["Al", 0.7407, 0.6599, 0.9283], ["O", 0.0796, 0.2594, 0.5118], ["O", 0.642, 0.6366, 0.9652], ["O", 0.5959, 0.7259, 0.6264], ["O", 0.5075, 0.8739, 0.6645], ["Al", 0.999, 0.5439, 0.9446], ["B", 0.1597, 0.2674, 0.541], ["O", 0.3054, 0.568, 0.5378], ["O", 0.2258, 0.2859, 0.9349], ["O", 0.3426, 0.9692, 0.7382], ["B", 0.1505, 0.3752, 0.9227], ["Al", 0.0472, 0.9302, 0.5406], ["O", 0.3276, 0.6769, 0.5953], ["O", 0.2429, 0.1434, 0.72], ["O", 0.7907, 0.8038, 0.923], ["O", 0.8001, 0.4427, 0.5296], ["O", 0.4857, 0.0985, 0.6148], ["O", 0.5147, 0.2973, 0.6635], ["O", 0.8755, 0.215, 0.948], ["Al", 0.6586, 0.811, 0.5868], ["O", 0.1026, 0.2941, 0.7672], ["O", 0.7831, 0.871, 0.605]]}, "definitions": "The barrier for holes is the channel's valence edge less the insulator's, and that for electrons is the insulator's conduction edge less the channel's. By our own rule, the glass's valence edge passes over one filled level for every 20 anions, which in oxides usually puts it 0.2 to 0.7 eV under the highest, and with nitrogen can put it further. Its conduction edge passes over up to as many empty levels that are spread over fewer than ten atoms.", "run_times": ["r²SCAN and HSE06 on the channel's crystal in our DFT code (8 atoms): 28 s on 16 vCPUs (AMD EPYC).", "melt, quench and vibrations of the glass with PET-MAD, 6 runs (125 atoms): 2,730 to 4,845 s each on 4 vCPUs (AMD EPYC).", "r²SCAN relaxation of the glass in our DFT code, 6 runs (125 atoms): 120 to 436 s each on 16 vCPUs (AMD EPYC, Intel Xeon).", "levels of the glass in our DFT code, once with HSE06 and twice with dielectric-dependent PBE0, 6 runs (125 atoms): 251 to 324 s each on 16 vCPUs (AMD EPYC, Intel Xeon).", "melt and quench of the insulator on the channel with PET-MAD, 10 runs (275 atoms): 1,328 to 2,486 s each on 16 vCPUs (AMD EPYC).", "r²SCAN relaxation of the stack in our DFT code, 10 runs (275 atoms): 223 to 358 s each on 16 vCPUs (AMD EPYC, Intel Xeon)."]}